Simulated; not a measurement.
{"formula": "ScCrPt4Ga2", "space_group": "P4/mmm", "property": "electric field gradients and quadrupole couplings", "method": {"name": "r²SCAN", "program": "dft", "known_error": "In our tests on 74 crystals, none a known magnet or with a U, 83 quadrupole couplings lay typically 10% from the measured ones, but small ones can be far off, and in four salts with nearly degenerate d orbitals Fe's Mössbauer splittings were mostly 1.6 to 3 times too large."}, "notes": ["The gradients are for atoms at rest. Vzz is the tensor's principal value of largest size. A coupling is the size of eQVzz/h, for the isotope's tabulated quadrupole moment Q (Stone, IAEA, INDC(NDS)-0833, 2021). A site's number counts its element's sites in the structure's order.", "Spin–orbit coupling is left out, which can move the gradients at and beside Pt. In our tests it moved some heavy elements' by next to nothing, and Bi's in Bi₂Se₃ by over half.", "The gradients are those of the magnetic state, whose order, uneven filling of the orbitals or slight distortion can give a site a gradient or an asymmetry that the structure's symmetry forbids. Where it makes a site's atoms differ, the largest is given. An NQR line leaves out the hyperfine field of that order, which would split it.", "The remaining notes are on the crystal's structure and ground state.", "r²SCAN puts the magnetic metals Cr, Fe and Co too low in energy beside many of their compounds, so one that has been made can seem unstable, most of all where that element is among its competing phases.", "r²SCAN can give a metal moments that are too large, or that the real one lacks, and can choose the wrong order."], "caution": "Some of these results are doubtful; see the notes after them.", "values": {"sites": {"Sc": {"Vzz_1e21_V_per_m2": -1.55, "asymmetry": 0.0, "isotope": "45Sc", "quadrupole_coupling_size_MHz": 8.27, "highest_NQR_line_MHz": 1.77}, "Cr": {"Vzz_1e21_V_per_m2": -2.91, "asymmetry": 0.0, "isotope": "53Cr", "quadrupole_coupling_size_MHz": 10.6, "highest_NQR_line_MHz": 5.28}, "Pt": {"Vzz_1e21_V_per_m2": null}, "Ga1": {"Vzz_1e21_V_per_m2": 0.44, "asymmetry": 0.0, "Vzz_axis": "along c", "isotope": "69Ga", "quadrupole_coupling_size_MHz": 1.83, "highest_NQR_line_MHz": 0.917}, "Ga2": {"Vzz_1e21_V_per_m2": 1.45, "asymmetry": 0.0, "Vzz_axis": "along c", "isotope": "69Ga", "quadrupole_coupling_size_MHz": 6.02, "highest_NQR_line_MHz": 3.01}}}, "structure": {"cell": {"a": 4.039, "c": 7.443}, "sites": [["Sc", "1a", 0, 0, 0], ["Cr", "1d", 0.5, 0.5, 0.5], ["Pt", "4i", 0, 0.5, 0.2543], ["Ga", "1b", 0, 0, 0.5], ["Ga", "1c", 0.5, 0.5, 0]], "relaxed_in": "r²SCAN", "starting_structure": "a calculated one from the Open Quantum Materials Database"}, "ground_state": {"method": "r²SCAN", "program": "dft", "energy_above_hull_meV_per_atom": 58, "magnetic_order": "antiferromagnetic"}, "notes_on_the_results": {"notes": ["In 10²¹ V/m², Vzz comes out as +5.36 (asymmetry 0.47) at Pt. That isn't given as a value, since it's what is left of large parts that cancel, on which our codes have disagreed.", "At Ga1, a coarser mesh of k-points changes the gradient by 8%.", "By Löwdin's projections, Ga1's p orbital along the axis of Vzz holds 0.85 electrons, and the two across it 0.84 each on average; Ga2's p orbital along the axis of Vzz holds 0.87 electrons, and the two across it 0.86 each on average. These counts move charge from anions to cations, so they compare only between sites with like neighbours, and to about 0.03 electron. So small an imbalance says little about the gradient.", "At Sc and Cr, a coarser mesh of k-points may change the gradient by up to a quarter, or by 0.04 × 10²¹ V/m² where it is small."]}, "run_times": {"this_property": ["r²SCAN single point with electric field gradients, 2 runs (16 atoms, spin-polarised): 31 s (392 k-points) and 41 s (726 k-points) on 16 vCPUs (Intel Xeon).", "r²SCAN single point (16 atoms, 392 k-points, spin-polarised): 26 s on 16 vCPUs (AMD EPYC).", "Together these used 26 vCPU-minutes."]}}